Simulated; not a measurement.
{"formula": "Sr4Sn3O10", "space_group": "I4/mmm", "property": "dielectric response", "method": {"name": "r²SCAN perturbation theory, at 0 K", "program": "dft", "known_error": "In our tests against measurements, in r²SCAN, electronic permittivities of main-group and closed-shell compounds were typically 4% too high (65 crystals), and static ones from 20 to 40 were 16% off (20, mostly measured at room temperature)."}, "notes": ["The indices and the reflectance, at normal incidence, hold well below the gap and above the vibrations, and the polarisability is by Clausius and Mossotti's relation. A single permittivity is a mean over directions, and the single index and the reflectance follow from the mean electronic permittivity. The principal indices are listed lowest first, and the birefringence is their spread.", "Tensors have x along a and y in the plane of a and b, and a Born tensor is that of the atom at its site's listed position, with a row for each direction of the field. An element's sites are numbered in the structure's order.", "The listed frequencies are harmonic, at Γ and transverse, with each degenerate set given once. Stability away from Γ wasn't calculated.", "The values leave out spin–orbit coupling.", "The remaining notes are on the crystal's structure and ground state.", "The gap in r²SCAN is typically 20 to 30% too narrow, by our tests."], "structure": {"cell": {"a": 4.063, "c": 28.777}, "sites": [["Sr", "4e", 0, 0, 0.2963], ["Sr", "4e", 0, 0, 0.4304], ["Sn", "2a", 0, 0, 0], ["Sn", "4e", 0, 0, 0.1416], ["O", "4c", 0, 0.5, 0], ["O", "4e", 0, 0, 0.0706], ["O", "4e", 0, 0, 0.2127], ["O", "8g", 0, 0.5, 0.14]], "relaxed_in": "r²SCAN", "starting_structure": "a calculated one from the Open Quantum Materials Database"}, "values": {"static_permittivity": 27.9, "electronic_permittivity": 3.77, "ionic_permittivity": 24.2, "refractive_index": 1.94, "principal_refractive_indices": [1.938, 1.938, 1.945], "birefringence": 0.006, "reflectance_below_the_gap": 0.102, "electronic_polarisability_Å3_per_formula_unit": 27.2, "static_permittivity_tensor": [[33.1, 0, 0], [0, 33.1, 0], [0, 0, 17.7]], "electronic_permittivity_tensor": [[3.76, 0, 0], [0, 3.76, 0], [0, 0, 3.78]], "born_charges_e": [{"site": "Sr1", "mean": 2.47, "tensor": [[2.33, 0, 0], [0, 2.33, 0], [0, 0, 2.74]]}, {"site": "Sr2", "mean": 2.54, "tensor": [[2.56, 0, 0], [0, 2.56, 0], [0, 0, 2.5]]}, {"site": "Sn1", "mean": 4.22, "tensor": [[4.26, 0, 0], [0, 4.26, 0], [0, 0, 4.15]]}, {"site": "Sn2", "mean": 4.16, "tensor": [[4.26, 0, 0], [0, 4.26, 0], [0, 0, 3.97]]}, {"site": "O1", "mean": -2.26, "tensor": [[-1.8, 0, 0], [0, -3.24, 0], [0, 0, -1.74]]}, {"site": "O2", "mean": -2.25, "tensor": [[-1.79, 0, 0], [0, -1.79, 0], [0, 0, -3.17]]}, {"site": "O3", "mean": -2.23, "tensor": [[-1.91, 0, 0], [0, -1.91, 0], [0, 0, -2.87]]}, {"site": "O4", "mean": -2.27, "tensor": [[-1.83, 0, 0], [0, -3.23, 0], [0, 0, -1.75]]}], "infrared_active_frequencies_cm-1": [66, 93, 112, 124, 147, 189, 201, 224, 237, 248, 281, 406, 608, 701, 703, 739], "permittivity_that_each_adds": [1.07, 13.1, 1.34, 2.23, 0.63, 0.04, 0.18, 0.15, 0.09, 3.2, 1.3, 0.0, 0.26, 0.37, 0.1, 0.06], "other_optical_frequencies_cm-1": [64, 78, 109, 133, 176, 191, 203, 212, 228, 232, 234, 250, 404, 613, 702, 762], "highest_polar_longitudinal_frequency_cm-1": 783}, "ground_state": {"method": "r²SCAN", "program": "dft", "energy_above_hull_meV_per_atom": 20, "magnetic_order": "none"}, "notes_on_the_results": {"notes": ["Of the 24.2 that the ions add to the mean permittivity, 13.1 comes from the vibration at 93 cm⁻¹ (kinetic energy 49% Sr, 31% O and 21% Sn), 3.20 from that at 248 cm⁻¹ (65% O and 33% Sn) and 2.23 from that at 124 cm⁻¹ (72% Sr, 15% O and 14% Sn). The lowest vibration that adds 0.1 or more is at 66 cm⁻¹ (84% Sr and 11% Sn), and adds 1.07. The polar vibrations' mean frequency, weighted by what each adds and taken over inverse squares, is 107 cm⁻¹.", "The lowest optical vibration's kinetic energy is 65% Sr and 27% Sn, and the highest one's 96% O.", "The structure's symmetry forbids piezoelectricity."]}, "run_times": {"this_property": ["r²SCAN DFPT Γ-point phonons, permittivity and Born charges with their ground state (17 atoms, 49 k-points, 128-point k-mesh for the field's response in a reduced basis): 11 min on 16 vCPUs (AMD EPYC)."]}}